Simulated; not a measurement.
{"formula": "MgTiCu4", "space_group": "P4/mmm", "property": "a calculation that gave no result", "of": {"calculation": "magnetocrystalline anisotropy", "settings": {"functional": "r2SCAN", "self-consistent": false}}, "method": {"name": "magnetocrystalline anisotropy, for the crystal as relaxed in r²SCAN", "program": "dft"}, "notes": ["The remaining notes are on the crystal's structure and ground state.", "r²SCAN can give a metal moments that are too large, or that the real one lacks, and can choose the wrong order."], "caution": "The crystal's structure or ground state is in some doubt; see the notes after the results.", "structure": {"cell": {"a": 3.091, "c": 8.484}, "sites": [["Mg", "1a", 0, 0, 0], ["Ti", "1d", 0.5, 0.5, 0.5], ["Cu", "2g", 0, 0, 0.3314], ["Cu", "2h", 0.5, 0.5, 0.1846]], "relaxed_in": "r²SCAN", "starting_structure": "a calculated one from the Alexandria database"}, "ground_state": {"method": "r²SCAN", "program": "dft", "energy_above_hull_meV_per_atom": 72, "magnetic_order": "antiferromagnetic", "kind_of_order_is_decided_in_this_method": false}, "notes_on_the_results": {"notes": ["The anisotropy is not settled, since the spins' response to spin–orbit coupling could not be solved.", "The remaining notes are on the crystal's structure and ground state.", "The magnetic order is undecided, since the lowest states are too close to rank with confidence."]}, "run_times": {"this_calculation": ["r²SCAN single point with force-theorem magnetic anisotropy, stopped by an error (12 atoms, 288 k-points, spin-polarised): 51 s on 16 vCPUs (AMD EPYC)."]}}